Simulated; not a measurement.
{"formula": "MgBe2Br6", "space_group": "C2/c", "property": "spin–orbit splittings at the band edges", "method": {"name": "r²SCAN with spin–orbit coupling", "program": "dft", "known_error": "In our tests on 11 semiconductors with no atom heavier than tellurium, r²SCAN's split-off energies were typically 5% under the measured ones (in Carrier and Wei, arXiv:cond-mat/0403409), while its gaps are usually too narrow, and its spin splittings have had only one test against measurement (Sakano et al., arXiv:1205.3005)."}, "notes": ["The bands, and so the gap, were made self-consistent with spin–orbit coupling, with no atom moved.", "The crystal has an inversion, which with time reversal keeps every level twofold, so no band's spins are split.", "Coordinates of k are in the reciprocal axes of the conventional cell.", "The remaining notes are on the crystal's structure and ground state.", "The gap of a halide in r²SCAN+rVV10 is typically 25 to 35% too narrow, by our tests."], "values": {"r²SCAN_gap_without_the_coupling_eV": 5.23, "r²SCAN_gap_with_the_coupling_eV": 5.19, "valence_top_at": "near k = (0.71, 0, −0.29)", "conduction_bottom_at": "Γ", "valence_spin_splitting_meV": 0, "valence_spin_splitting_coefficient_α_eV_Å": 0, "conduction_spin_splitting_meV": 0, "conduction_spin_splitting_coefficient_α_eV_Å": 0}, "structure": {"cell": {"a": 13.276, "b": 12.895, "c": 6.18, "beta": 114.12}, "sites": [["Mg", "4e", 0, 0.2027, 0.25], ["Be", "8f", 0.2082, 0.4215, 0.301], ["Br", "8f", 0.1152, 0.0915, 0.6013], ["Br", "8f", 0.1249, 0.2871, 0.088], ["Br", "8f", 0.1546, 0.4333, 0.5913]], "relaxed_in": "r²SCAN+rVV10", "starting_structure": "a calculated one from the Alexandria database"}, "ground_state": {"method": "r²SCAN+rVV10", "program": "dft", "energy_above_hull_meV_per_atom": 48, "magnetic_order": "none"}, "notes_on_the_results": {"notes": ["Without the coupling, neither edge is a threefold level that lies clear of the other bands, so no split-off energy is given."]}, "run_times": {"this_property": ["r²SCAN single point (18 atoms, 24 k-points): 8 s on 4 vCPUs (Intel Xeon).", "r²SCAN single point (18 atoms, 81 k-points): 15 s on 16 vCPUs (Intel Xeon).", "r²SCAN single point with band energies, 2 runs (18 atoms, 24 k-points): 10 s (bands at 24 k-points) and 18 s (bands at 68 k-points) on 16 vCPUs (Intel Xeon).", "r²SCAN single point with band energies (18 atoms, 24 k-points, bands at 10 k-points): 11 s on 4 vCPUs (Intel Xeon).", "r²SCAN+SOC single point with band energies (18 atoms, 24 k-points, with a search for the band edges over many further k-points): 21 s on 16 vCPUs (Intel Xeon).", "Together these used 18 vCPU-minutes."]}}